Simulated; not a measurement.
{"formula": "YAlCO", "space_group": "P6_3mc", "property": "dielectric response", "method": {"name": "r²SCAN perturbation theory, at 0 K", "program": "dft", "known_error": "In our tests against measurements, in r²SCAN, electronic permittivities of main-group and closed-shell compounds were typically 4% too high (65 crystals), and static ones under 20 were 4% off (85, mostly measured at room temperature)."}, "notes": ["The indices and the reflectance, at normal incidence, hold well below the gap and above the vibrations, and the polarisability is by Clausius and Mossotti's relation. A single permittivity is a mean over directions, and the single index and the reflectance follow from the mean electronic permittivity. The principal indices are listed lowest first, and the birefringence is their spread.", "Tensors have x along a and y in the plane of a and b, and a Born tensor is that of the atom at its site's listed position, with a row for each direction of the field.", "The listed frequencies are harmonic, at Γ and transverse, with each degenerate set given once. Stability away from Γ wasn't calculated.", "The static permittivity is for a cell that keeps its shape, so it leaves out any part from a piezoelectric strain.", "The remaining notes are on the crystal's structure and ground state.", "The gap in r²SCAN is typically 20 to 30% too narrow, by our tests."], "caution": "Some of these results are doubtful; see the notes after them.", "structure": {"cell": {"a": 3.44, "c": 10.445}, "sites": [["Y", "2b", "1/3", "2/3", 0], ["Al", "2a", 0, 0, 0.2208], ["C", "2b", "1/3", "2/3", 0.65], ["O", "2a", 0, 0, 0.3929]], "relaxed_in": "r²SCAN", "starting_structure": "a calculated one, made by putting other elements into a structure from the Materials Project or the Crystallography Open Database and relaxing it with the learned potential PET-OMat"}, "values": {"static_permittivity": 17.4, "electronic_permittivity": 6.73, "ionic_permittivity": 10.7, "refractive_index": 2.59, "principal_refractive_indices": [2.36, 2.704, 2.704], "birefringence": 0.344, "reflectance_below_the_gap": 0.197, "electronic_polarisability_Å3_per_formula_unit": 8.39, "static_permittivity_tensor": [[18.8, 0, 0], [0, 18.8, 0], [0, 0, 14.6]], "electronic_permittivity_tensor": [[7.31, 0, 0], [0, 7.31, 0], [0, 0, 5.57]], "born_charges_e": [{"site": "Y", "mean": 3.85, "tensor": [[3.96, 0, 0], [0, 3.96, 0], [0, 0, 3.63]]}, {"site": "Al", "mean": 2.41, "tensor": [[2.36, 0, 0], [0, 2.36, 0], [0, 0, 2.51]]}, {"site": "C", "mean": -3.33, "tensor": [[-3.78, 0, 0], [0, -3.78, 0], [0, 0, -2.42]]}, {"site": "O", "mean": -2.93, "tensor": [[-2.54, 0, 0], [0, -2.54, 0], [0, 0, -3.72]]}], "infrared_active_frequencies_cm-1": [209, 312, 362, 520, 570, 674], "permittivity_that_each_adds": [1.74, 2.21, 3.34, 2.58, 0.41, 0.41], "other_optical_frequencies_cm-1": [106, 203, 206, 331, 362, 520, 613, 797], "highest_polar_longitudinal_frequency_cm-1": 796}, "ground_state": {"method": "r²SCAN", "program": "dft", "energy_above_hull_meV_per_atom": 23, "magnetic_order": "none"}, "notes_on_the_results": {"notes": ["The k-mesh may be coarse for the vibrations. It wasn't refined further, since a small error in their forces would change the static permittivity by under 4%.", "Of the 10.7 that the ions add to the mean permittivity, 3.34 comes from the vibration at 362 cm⁻¹ (kinetic energy 85% O), 2.58 from that at 520 cm⁻¹ (79% C and 18% Al) and 2.21 from that at 312 cm⁻¹ (36% Y, 28% C, 21% O and 15% Al). The lowest vibration that adds 0.1 or more is at 209 cm⁻¹ (54% Al, 33% Y and 13% C), and adds 1.74. The polar vibrations' mean frequency, weighted by what each adds and taken over inverse squares, is 327 cm⁻¹.", "The lowest optical vibration's kinetic energy is 87% Y, and the highest one's 60% O and 33% Al."]}, "run_times": {"this_property": ["r²SCAN DFPT Γ-point phonons, permittivity and Born charges with their ground state (8 atoms, 192 k-points, further k-points of its own for the field's response): 21 s on 16 vCPUs (Intel Xeon)."]}}